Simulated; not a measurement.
{"formula": "Rb3K3CrI8", "space_group": "C2/m", "property": "magnetic ordering temperature, exchange couplings and magnons", "method": {"name": "r²SCAN+U+rVV10 (U = 1 eV on Cr) fit to collinear orders' energies, with a classical Monte Carlo", "program": "The DFT code and UppASD 6.0.2", "known_error": "On oxides and fluorides with a U it was mostly too low, and came within a quarter of the measured ordering temperature for 7 of 9 in our first test but only 1 of 11 in a second, where it gave 0.1 to 2 times the measured one, and it was far too high for a ferromagnetic iodide."}, "notes": ["These values belong to the calculated collinear order, which may well not be the real one, and another order would have others.", "The couplings are from the energies of collinear orders, with the relaxed crystal held. 8 runs were made, in cells of up to 30 atoms. The k-meshes have 8 to 9 points.", "The Curie–Weiss temperature is much rougher than an ordering temperature, and can have the wrong sign where couplings compete.", "A coupling's neighbours are the number of such pairs that an atom of its first site has, on average.", "With the same couplings, quantum spins S would have mean-field and Curie–Weiss temperatures (S + 1)/S times as large as these classical ones.", "With a U the couplings and magnons may still be too strong. Classical spins order too low, which can hide that in the temperature.", "The values leave out spin–orbit coupling.", "The remaining notes are on the crystal's structure and ground state.", "In our tests on five chlorides and bromides, the gap in r²SCAN with a U was up to 1.5 eV too narrow.", "r²SCAN+U+rVV10 can choose the wrong magnetic order, or give one to a crystal that really has none.", "With a U, an order of the d orbitals can distort a crystal far more than it really does."], "caution": "Some of these results are doubtful; see the notes after them.", "values": {"curie_temperature_K": 1.5, "mean_field_temperature_K": 2.0, "curie_weiss_temperature_K": 2.0, "model_keeps_the_order": true, "magnon_bandwidth_meV": 0.51, "mean_spins_with_what_they_induce_μB": {"Cr": 4.0}, "chief_couplings": [{"pair": "Cr–Cr", "distance_Å": 9.87, "neighbours": 4, "J_meV": 0.08}, {"pair": "Cr–Cr", "distance_Å": 10.08, "neighbours": 4, "J_meV": 0.04}]}, "structure": {"cell": {"a": 17.119, "b": 9.841, "c": 10.087, "beta": 124.44}, "sites": [["Rb", "2a", 0, 0, 0], ["Rb", "4e", 0.25, 0.25, 0], ["K", "2d", 0, 0.5, 0.5], ["K", "4f", 0.25, 0.25, 0.5], ["Cr", "2c", 0, 0, 0.5], ["I", "4i", 0.2364, 0, 0.7282], ["I", "4i", 0.2545, 0, 0.2627], ["I", "8j", 0.0031, 0.2033, 0.3058]], "relaxed_in": "r²SCAN+U+rVV10 (U = 1 eV on Cr)", "starting_structure": "a calculated one from the Alexandria database"}, "ground_state": {"method": "r²SCAN+U+rVV10", "program": "dft", "energy_above_hull_meV_per_atom": 41, "magnetic_order": "ferromagnetic", "kind_of_order_is_decided_in_this_method": false}, "notes_on_the_results": {"notes": ["They are fitted to E = −Σ J e·e over pairs of unit vectors, so a positive J favours parallel spins. There are 3 couplings, out to 10.1 Å, which take in those of longer bonds. Of the couplings, 1 is too small to tell from none, and taken as none. The fit misses the energies by 0.02 meV per spin, where those energies span 0.53 meV per spin.", "All of one atom's couplings add up to: Cr +0.51 meV.", "In the model this order is stable against every small turn, so no spiral, canting or other order lies lower.", "The order's stiffness depends on distant couplings, which stand in for all longer ones, so the Monte Carlo's figure is rough.", "The magnons are from linear spin-wave theory without anisotropy, and the stiffness D of ħω = Dq² is 3.8 meV Å², the geometric mean of three principal values that run from 2.8 to 6.7. That is an exchange stiffness A of 0.01 pJ/m. But the long waves depend too much on distant couplings for that to be given as a value.", "The remaining notes are on the crystal's structure and ground state.", "The crystal's relaxation moved far from the starting structure.", "The crystal's relaxation began in space group R-3m with 15 atoms in the primitive cell, and didn't keep that symmetry.", "The magnetic order is undecided, since the lowest states are too close to rank with confidence. The spins lie 9.8 Å or more apart and hardly couple, so they would be paramagnetic at all but the lowest temperatures."]}, "run_times": {"this_property": ["r²SCAN+U+rVV10 single point, 8 runs (30 atoms, spin-polarised): from 14 s (9 k-points) to 34 s (8 k-points) on 16 vCPUs (Intel Xeon), summing to 3.2 min.", "UppASD, classical Heisenberg Monte Carlo temperature scan with the model's ground state and spin waves (1 spin and 4 couplings per cell, supercells of some thousands of spins): 19 s on 16 vCPUs (AMD EPYC).", "Together these used 56 vCPU-minutes."]}}